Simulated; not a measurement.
{"formula": "Ba2CaMoO6", "space_group": "C2/m", "property": "refractive index and optical absorption", "method": {"name": "r²SCAN by independent particles, moved to HSE06's gap, without excitons, local fields, phonons or spin–orbit coupling", "program": "dft", "known_error": "In our tests on 54 crystals with direct gaps over 1.2 eV, it missed the refractive index measured below the gap by 3% on average, while Abbe numbers were about a quarter too high, and absorption near the edge was often only half the measured."}, "notes": ["The onsets share the error of HSE06's gap. In our tests on 25 oxides of early transition metals to which it gave 2 to 4 eV, HSE06 missed the measured gap, mostly an edge of absorption, by 0.4 eV on average, and was usually too wide.", "Coordinates of k are in the reciprocal axes of the conventional cell.", "The remaining notes are on the crystal's structure and ground state.", "The gap in r²SCAN is typically 20 to 30% too narrow, by our tests."], "structure": {"cell": {"a": 10.265, "b": 5.922, "c": 5.954, "beta": 125.34}, "sites": [["Ba", "4i", 0.2498, 0, 0.7487], ["Ca", "2a", 0, 0, 0], ["Mo", "2d", 0, 0.5, 0.5], ["O", "4i", 0.2721, 0, 0.2339], ["O", "8j", 0.0198, 0.2709, 0.2926]], "relaxed_in": "r²SCAN", "starting_structure": "a calculated one from the Alexandria database"}, "values": {"refractive_index_at_long_wavelengths": 2.14, "electronic_permittivity": 4.59, "refractive_index_at_589_nm": 2.22, "birefringence_at_long_wavelengths": 0.007, "birefringence_at_589_nm": 0.007, "abbe_number": 18, "onset_of_direct_absorption_at_1_per_μm_eV": 3.94, "onset_above_band_gap_eV": 0.4, "onset_of_direct_absorption_at_10_per_μm_eV": 4.05, "direct_absorption_at_589_nm_per_μm": 0, "efficiency_of_an_ideal_solar_cell_0.5_μm_thick_by_direct_absorption_percent": 0.3}, "ground_state": {"method": "r²SCAN", "program": "dft", "energy_above_hull_meV_per_atom": 0, "magnetic_order": "none"}, "notes_on_the_results": {"notes": ["Every transition is moved up by 0.96 eV, which makes the least direct gap 3.55 eV, as in HSE06. That is also its band gap, to within 0.02 eV.", "The transition across r²SCAN's least direct gap, at the zone-boundary point k = (1, 0, 0), is forbidden or nearly so: its Kane energy 2|p|²/m is under 0.01 eV. The first transition at that point whose mean Kane energy is 1 eV or more lies 0.49 eV higher.", "Direct absorption that is under 1 per μm, but can still matter in a thick piece, begins at the least direct gap of 3.55 eV.", "The polarisations' onsets lie close together: their spread, from where one reaches 1 per μm to where all do, is 0.02 eV.", "Up to 11 eV, the mean ε₂, smoothed by 0.1 eV, has peaks of 8.5 at 5.1 eV and 8.3 at 8.8 eV."]}, "run_times": {"this_property": ["HSE06 single point with band energies (10 atoms, 4×4×4 k-mesh, bands at 1 k-point): 24 s on 16 vCPUs (Intel Xeon).", "r²SCAN single point with independent-particle optics (10 atoms, 5×5×5 k-mesh, 92 bands, k·p interpolation between the k-points): 65 s on 4 vCPUs (Intel Xeon).", "r²SCAN single point with independent-particle optics (10 atoms, 5×5×5 k-mesh, 1 k-point for the optics, 37 empty bands): 26 s on 4 vCPUs (Intel Xeon).", "Together these used 12 vCPU-minutes."]}}